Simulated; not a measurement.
{"formula": "BiGeTeO6", "space_group": "P-31c", "property": "magnetic moments under pressure", "method": {"name": "r²SCAN, from cells of slightly less and more volume with the shape and atoms relaxed, at 0 K", "program": "dft", "known_error": "In our tests of r²SCAN on three strongly magnetic metals, the net moment's fall with pressure was within 12% of the measured one in two of them, but three times too small in YFe₂, and in 29 crystals whose d ln m/d ln V was 1 or more, another meta-GGA found no magnetic order in half, and typically differed by a factor of two in the rest."}, "notes": ["The values leave out spin–orbit coupling.", "The remaining notes are on the crystal's structure and ground state.", "Without a U, r²SCAN can turn an insulating oxide or halide with moments into a metal.", "r²SCAN can give a metal moments that are too large, or that the real one lacks, and can choose the wrong order."], "caution": "The crystal's structure or ground state is in some doubt; see the notes after the results.", "values": {"log_moment_slope_with_log_volume": 0.01, "hydrostatic_bulk_modulus_GPa": 139}, "structure": {"cell": {"a": 5.235, "c": 10.003}, "sites": [["Bi", "2b", 0, 0, 0], ["Ge", "2c", "1/3", "2/3", 0.25], ["Te", "2d", "2/3", "1/3", 0.25], ["O", "12i", 0.0214, 0.3797, 0.1421]], "relaxed_in": "r²SCAN", "starting_structure": "a calculated one from the Alexandria database"}, "ground_state": {"method": "r²SCAN", "program": "dft", "energy_above_hull_meV_per_atom": 154, "magnetic_order": "ferromagnetic", "kind_of_order_is_decided_in_this_method": false}, "notes_on_the_results": {"notes": ["With 2% less and more volume (steps of 0.02 in ln V), and the shape and atoms relaxed, in the same magnetic order, the pressure changes by +2.89 and −2.67 GPa, which is a bulk modulus of 139 GPa. Each 1% of volume changes a by 0.20% and c by 0.59%.", "The integral of the spin density's size, which is 0.12 μB per atom, changes by −0.07% when squeezed and by −0.01% when stretched, so d ln m/d ln V is 0.01. The net moment changes by +0.001 and −0.001 μB per formula unit.", "The remaining notes are on the crystal's structure and ground state.", "The magnetic order is undecided, since a rougher run with opposed spins, which are slight within the atomic spheres, ended near or below parallel spins and wasn't followed up.", "Spin–orbit coupling takes the ground state's density of states at the Fermi level from 0.08 to 0.11 per eV per atom."]}, "run_times": {"this_property": ["r²SCAN relaxation in a fixed cell, 5 runs (18 atoms, 500 k-points, spin-polarised): from 13 s (2 steps) to 30 s (4 steps) on 16 vCPUs (AMD EPYC), summing to 1.8 min."]}}